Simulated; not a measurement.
{"formula": "Ca2InRuO6", "space_group": "C2/m", "property": "band gap and magnetic moments under pressure", "method": {"name": "r²SCAN, from cells of slightly less and more volume with the shape and atoms relaxed, at 0 K", "program": "dft", "known_error": "In our tests of r²SCAN on nine mostly stiff crystals without moments, the gap's dE/d ln V was on average 1.0 eV from the measured one and its dE/dP 7 meV per GPa, though a soft crystal's error per GPa can be many times that, and those tests say nothing of a magnet's slopes."}, "notes": ["The remaining notes are on the crystal's structure and ground state.", "r²SCAN can choose the wrong magnetic order, or give one to a crystal that really has none."], "caution": "Some of these results are doubtful; see the notes after them.", "structure": {"cell": {"a": 9.55, "b": 5.582, "c": 5.591, "beta": 124.46}, "sites": [["Ca", "4i", 0.2475, 0, 0.725], ["In", "2a", 0, 0, 0], ["Ru", "2d", 0, 0.5, 0.5], ["O", "4i", 0.2659, 0, 0.1557], ["O", "8j", 0.0629, 0.2578, 0.3263]], "relaxed_in": "r²SCAN", "starting_structure": "a calculated one, made by putting other elements into a structure from the Materials Project or the Crystallography Open Database and relaxing it with the learned potential PET-OMat"}, "values": {"gap_slope_with_pressure_meV_per_GPa": 4.0, "gap_slope_with_log_volume_eV": -0.66, "least_direct_gap_slope_with_log_volume_eV": -0.52, "log_moment_slope_with_log_volume": 0.1, "hydrostatic_bulk_modulus_GPa": 164}, "ground_state": {"method": "r²SCAN", "program": "dft", "energy_above_hull_meV_per_atom": 28, "band_gap_eV": 1.21, "magnetic_order": "antiferromagnetic"}, "notes_on_the_results": {"notes": ["With 2% less and more volume (steps of 0.02 in ln V), and the shape and atoms relaxed, in the same magnetic order, the pressure changes by +3.42 and −3.13 GPa, which is a bulk modulus of 164 GPa. Each 1% of volume changes a by 0.36%, b by 0.39% and c by 0.22%, and the angles too.", "The r²SCAN gap changes by +12 meV when squeezed and by −14 meV when stretched, so dE/d ln V is −0.66 eV and dE/dP is 4.0 meV per GPa.", "The least direct gap changes by +9 meV when squeezed and by −11 meV when stretched, so its dE/d ln V is −0.52 eV and its dE/dP is 3.2 meV per GPa.", "The integral of the spin density's size, which is 0.30 μB per atom, changes by −0.21% when squeezed and by +0.20% when stretched, so d ln m/d ln V is 0.10.", "A slope of under 1 eV in the volume is within the method's error, so even its sign is unsure.", "The remaining notes are on the crystal's structure and ground state.", "Without a U, the gap in r²SCAN of a compound with moments on an open d shell can be several times too narrow.", "The ground state leaves out spin–orbit coupling, which is strong on Ru, and can change or remove the moments, and with them the order and any gap."]}, "run_times": {"this_property": ["r²SCAN relaxation in a fixed cell, 9 runs (20 atoms, 150 k-points, spin-polarised): from 22 s (1 step) to 42 s (4 steps) on 16 vCPUs (AMD EPYC), summing to 4.9 min.", "r²SCAN single point with band energies, 3 runs (20 atoms, 150 k-points, spin-polarised): from 25 s (bands at 81 k-points) to 36 s (bands at 84 k-points) on 16 vCPUs (AMD EPYC), summing to 88 s.", "Together these used 1.7 vCPU-hours."]}}